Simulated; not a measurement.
{"reaction": "AlI3 + H2S → AlI2(SH) + HI", "what": "Exchange of I in aluminium triiodide with H2S, in the gas", "ligands": {"SH": "sulfanyl"}, "about": "Each species is calculated as one uncharged molecule in vacuum, in its lowest form found, whatever its form in a real solid, liquid or vapour. Molecules are chosen to fill series, and some have never been made.", "series": ["Exchange of I in MI3 with H2S, in the gas", "Exchange of X in AlX3 with H2S, in the gas", "Exchange of I in AlI3 with a co-reactant, in the gas"], "method": {"program": "The DFT code, in Gaussian basis sets, with all electrons and scalar relativity (X2C).", "structures": "Shapes, conformers and spins were searched with the learned potential OrbMol-v2. The lowest few of each spin were then relaxed in PBE0-D3(BJ), which also gave the harmonic vibrations. That used x2c-TZVPPall on C and H, and the energies' basis on other atoms.", "energies": "Single points on those structures, each with a search for lower electronic states, in x2c-TZVPPall (quadruple zeta from K on) with added diffuse functions, and with no counterpoise correction. Open shells are unrestricted, and so is a singlet where that lowers it. Each species has the spin that is lowest in ωB97M-V, which is the main method. ωB97M(2) is a double hybrid.", "CCSD(T)": "On restricted Hartree–Fock orbitals, in x2c-TZVPPall, plus MP2's change on going to x2c-QZVPPall with added diffuse functions. Hf to Hg instead have cc-pwCVTZ-PP and cc-pwCVQZ-PP, with core potentials. The valence is correlated, with any shells just under it, and the rest is frozen. It isn't extrapolated to a complete basis.", "thermal_terms": "An ideal gas at 1 bar, of rigid rotors with PBE0-D3(BJ)'s unscaled harmonic vibrations. The entropy of modes under about 100 cm⁻¹ is damped by Grimme's formula. Only one conformer counts, so entropies and free energies of floppy molecules are rough. All the methods share these terms, and the spin–orbit shift.", "charges_and_bond_orders": "Intrinsic charges and spin populations come from the DFT code's own form of intrinsic atomic orbitals, and bond orders are Wiberg–Mayer indices in similar orbitals.", "spin_orbit_coupling": "Its shift is that of self-consistent two-component PBE0, in a triple-zeta basis with spin–orbit core potentials on heavy atoms. A light degenerate radical has its first-order lowering instead, and a free F, Cl or Br atom has its hydride's shift plus that lowering (an atom's from the DFT code's built-in PBE atom)."}, "check_against_measurements": "This reaction counts as unchecked, as the check had too few cases like it. On 30 measured exchange enthalpies (nearly all the mean, per ligand, of replacing all of a centre's halides, methyls or hydrides with HF or water), ωB97M-V is off by a mean of 5 kJ/mol (11%), and passes the marks that were set beforehand.", "check_of_the_search": "Of 139 random reactions that were searched again, with 2.5 times the effort and other random starts, 0 of 263 species and 2 of 32 saddles came out over 4 kJ/mol lower. The largest fall in a barrier was 41 kJ/mol (13%). The reaction enthalpies moved by a mean of 0.1 kJ/mol (0.04%). That leaves out 1 whose repeat hadn't ended.", "products_less_reactants": {"enthalpy_at_298_K_kJ_per_mol": {"ωB97M-V": 30.7, "PBE0-D3(BJ)": 32.1, "r²SCAN-D4": 29.7, "ωB97M(2)": 33.8, "CCSD(T)": 32.2}, "agreement": "The 5 values agree on its sign. They span 4 kJ/mol, or 13% of ωB97M-V's.", "its_parts_kJ_per_mol": {"ωB97M-V electronic energy": 33.5, "spin–orbit shift": 0.5, "PBE0-D3(BJ) zero-point energy": -2.9, "heating to 298 K": -0.4}, "PBE0-D3(BJ)_entropy_at_298_K_J_per_mol_K": 9, "ωB97M-V_Gibbs_energy_at_1_bar_kJ_per_mol": {"298 K": 28, "500 K": 25, "700 K": 22}, "D3(BJ)_dispersion's_part_of_PBE0's_value_kJ_per_mol": 0.4}, "barrier": {"path": "One step, in the reactant's spin, in which one molecule of the co-reactant binds to the centre, and passes a hydrogen to the leaving ligand's donor atom. No other mechanism was searched, and one may be faster. Any complex of the two reactants isn't calculated here. Where a Lewis acid meets a base such as NH3 or H2O, the barrier from their complex can be higher by 100 kJ/mol or more.", "search": "It's the lowest found in 16 tries with the learned potential OrbMol-v2, refined in PBE0-D3(BJ). It was followed downhill to both sides in PBE0-D3(BJ) too.", "check_against_measurements": "This kind of step is unchecked, as the check had no such case. A check on 9 measured activation energies (of β-hydride elimination from alkyls of B, Al and Ga, and of the decay of SiH4, Si2H6 and GeH4) missed its marks, as only 5 gave a saddle in PBE0. With ωB97M-V added for such saddles, 9 of the same cases give one, and ωB97M-V is off by a mean of 10 kJ/mol (6.3%), and most on Si2H6, whose saddle lies under its products. Its changes between like molecules are 83% off, and too few are clear for a verdict.", "notes": ["In enthalpy the saddle lies below the separate products, so parting those takes more than this barrier."], "from_the_separate_reactants_to_the_saddle_without_tunnelling": {"enthalpy_at_298_K_kJ_per_mol": {"ωB97M-V": 17.2, "PBE0-D3(BJ)": 5.1, "r²SCAN-D4": 8.8, "ωB97M(2)": 22.7, "CCSD(T)": 20.1}, "agreement": "The 5 values agree on its sign. They span 18 kJ/mol, or 102% of ωB97M-V's.", "its_parts_kJ_per_mol": {"ωB97M-V electronic energy": 20.8, "spin–orbit shift": 0.7, "PBE0-D3(BJ) zero-point energy": -1.9, "heating to 298 K": -2.3}, "PBE0-D3(BJ)_entropy_at_298_K_J_per_mol_K": -135, "ωB97M-V_Gibbs_energy_at_1_bar_kJ_per_mol": {"298 K": 57, "500 K": 86, "700 K": 114}, "D3(BJ)_dispersion's_part_of_PBE0's_value_kJ_per_mol": -14.5}, "saddle_in_PBE0-D3(BJ)": {"imaginary_wavenumber_cm⁻¹": 150, "breaking": [{"bond": "S–H", "length_Å": 2.254, "order": 0.11}, {"bond": "Al–I", "length_Å": 2.954, "order": 0.36}], "forming": [{"bond": "I–H", "length_Å": 1.666, "order": 0.84}, {"bond": "Al–S", "length_Å": 2.227, "order": 0.84}], "moving_hydrogen's_intrinsic_charge_e": 0.1, "centre's_intrinsic_charge_e": 0.48, "atoms_Å": "Al 0.000 0.000 0.000; I 1.586 -1.268 -1.402; I 1.067 2.750 -0.159; I -0.163 -0.403 2.433; S -1.838 0.675 -1.061; H -0.412 2.406 -0.844; H -2.448 1.032 0.083"}}, "rates": {"method": "Transition-state theory for this one path, with no tunnelling or recrossing, for a free precursor molecule in 100 Pa of the co-reactant. It's capped where the step or its reverse would outrun the collisions of hard spheres 5 Å across. Where the two bind by over about 90 kJ/mol, most of the precursor can be held as their complex, and reacts more slowly than this. It's the forward rate alone, in the high-pressure limit, so a small molecule at a reactor's pressure can be far slower, and a surface far faster. The rates aren't checked against measurements, and an error of 10 kJ/mol changes one 8-fold at 300 °C. The methods share their entropies, whose error can be tenfold too, and isn't in the spread.", "200 °C": {"log10_of_the_rate_per_s": {"ωB97M-V": 0.9, "PBE0-D3(BJ)": 2.3, "r²SCAN-D4": 1.9, "ωB97M(2)": 0.3, "CCSD(T)": 0.6}, "spread_across_methods_in_powers_of_ten": 1.9, "in_ωB97M-V": {"set_by": "the saddle", "ΔH_kJ_per_mol": 19, "log10_of_the_prefactor_of_exp(−ΔH/RT)_per_s": 3.0}}, "300 °C": {"log10_of_the_rate_per_s": {"ωB97M-V": 1.3, "PBE0-D3(BJ)": 2.4, "r²SCAN-D4": 2.1, "ωB97M(2)": 0.8, "CCSD(T)": 1.0}, "spread_across_methods_in_powers_of_ten": 1.6, "in_ωB97M-V": {"set_by": "the saddle", "ΔH_kJ_per_mol": 20, "log10_of_the_prefactor_of_exp(−ΔH/RT)_per_s": 3.1}}, "400 °C": {"log10_of_the_rate_per_s": {"ωB97M-V": 1.6, "PBE0-D3(BJ)": 2.5, "r²SCAN-D4": 2.3, "ωB97M(2)": 1.2, "CCSD(T)": 1.4}, "spread_across_methods_in_powers_of_ten": 1.4, "in_ωB97M-V": {"set_by": "the saddle", "ΔH_kJ_per_mol": 21, "log10_of_the_prefactor_of_exp(−ΔH/RT)_per_s": 3.2}}}, "species": [{"species": "AlI3", "name": "aluminium triiodide", "formula": "AlI3", "spin": "singlet", "starts_relaxed": {"by the learned potential": 16, "by DFT, until clearly higher": 3}, "in_PBE0-D3(BJ)": {"bonds_to_the_centre": [{"ligand": "I", "count": 3, "distances_Å": {"Al–I": 2.451}, "bond_order": 1.1, "relaxed_force_constant_N_per_m": 178, "ligand's_intrinsic_charge_e": -0.16}], "angles_degrees": {"I–Al–I": [120]}, "centre's_charge_e": {"intrinsic": 0.47, "Bader": 2.15}, "dipole_moment_D": 0.0, "highest_filled_level_eV": -7.75, "orbital_gap_eV": 5.8, "zero_point_energy_kJ_per_mol": 7.8, "entropy_at_298_K_J_per_mol_K": 366, "strongest_harmonic_infrared_bands_[cm⁻¹,km/mol]": [[143, 5], [433, 258]], "atoms_Å": "Al 0.000 0.000 0.000; I 0.652 -1.503 -1.823; I -0.032 2.424 -0.360; I -0.620 -0.922 2.185"}}, {"species": "H2S", "name": "hydrogen sulfide", "formula": "H2S", "smiles": "S", "spin": "singlet"}, {"species": "AlI2(SH)", "name": "diiodo(sulfanyl)aluminium", "formula": "HAlI2S", "spin": "singlet", "starts_relaxed": {"by the learned potential": 24, "by DFT, until clearly higher": 3}, "in_PBE0-D3(BJ)": {"bonds_to_the_centre": [{"ligand": "I", "count": 2, "distances_Å": {"Al–I": 2.458}, "bond_order": 1.09, "relaxed_force_constant_N_per_m": 175, "ligand's_intrinsic_charge_e": -0.18}, {"ligand": "SH", "count": 1, "distances_Å": {"Al–S": 2.165}, "bond_order": 1.06, "relaxed_force_constant_N_per_m": 232, "ligand's_intrinsic_charge_e": -0.23}], "angles_degrees": {"I–Al–I": [121], "I–Al–S": [118, 121]}, "centre's_charge_e": {"intrinsic": 0.57, "Bader": 2.19}, "dipole_moment_D": 0.72, "highest_filled_level_eV": -7.9, "orbital_gap_eV": 6.29, "zero_point_energy_kJ_per_mol": 30.7, "entropy_at_298_K_J_per_mol_K": 374, "strongest_harmonic_infrared_bands_[cm⁻¹,km/mol]": [[155, 8], [265, 10], [423, 134], [542, 96], [669, 25]], "atoms_Å": "Al 0.000 0.000 0.000; I -0.869 1.346 -1.863; I 2.302 -0.846 -0.020; S -1.246 -0.472 1.706; H -2.296 0.198 1.198"}}, {"species": "HI", "name": "hydrogen iodide", "formula": "HI", "smiles": "I", "spin": "singlet"}], "run_times": ["search over shapes, conformers and spins, with the learned potential OrbMol-v2, 4 runs (2 to 5 atoms): 10 to 23 s each on 4 vCPUs (AMD EPYC, Intel Xeon).", "PBE0-D3(BJ) relaxations and vibrations, in the DFT code, 4 runs (2 to 5 atoms): 8 to 361 s each on 4 vCPUs (AMD EPYC).", "single points in four functionals, with PBE0's charges and bond orders, in the DFT code, 4 runs (2 to 5 atoms): 8 to 96 s each on 4 vCPUs (AMD EPYC).", "PBE0 single points without and with spin–orbit coupling, in the DFT code, 5 runs (2 to 7 atoms): 3 to 19 s each on 4 vCPUs (AMD EPYC).", "CCSD(T) in a triple-zeta basis, and MP2 in a quadruple-zeta one, in the DFT code, 3 runs (4 to 7 atoms): 15 to 99 s each on 16 vCPUs (AMD EPYC).", "CCSD(T) in a triple-zeta basis, and MP2 in a quadruple-zeta one, in the DFT code, 2 runs (2 to 3 atoms): 3 to 7 s each on 4 vCPUs (AMD EPYC).", "search for the saddle point, with the learned potential OrbMol-v2 (7 atoms): 84 s on 4 vCPUs (Intel Xeon).", "PBE0-D3(BJ) saddle search and vibrations, in the DFT code (7 atoms): 728 s on 8 vCPUs (AMD EPYC).", "single points in four functionals, with PBE0's charges and bond orders, in the DFT code (7 atoms): 102 s on 8 vCPUs (AMD EPYC)."]}